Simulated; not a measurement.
{"formula": "Y2ZnSe4", "space_group": "Fd-3m", "property": "point defect", "of": {"defect": "interstitial H"}, "method": {"name": "r²SCAN+rVV10 supercell at one k-point, searched from several starting structures in PBEsol, corrected for its size, and set against HSE06's band edges", "program": "VASP 6.6.1, with our DFT code for the band edges and the permittivity, and pydefect 0.10.1 for the correction", "known_error": "Hydrogen's levels were 0.07 eV from measured ones on average in eight semiconductors; formation energies were 0.5 eV off for Schottky and Frenkel pairs, nearly all in halides, and a like calculation of neutral oxygen vacancies was 0.8 eV off."}, "notes": ["Charges from +1 to −1 were calculated, in a supercell of 56 atoms whose images lie 11.4 Å apart. There, at one mean-value k-point, away from Γ, VASP relaxed ten defect structures with PBEsol, and then, with r²SCAN+rVV10, the best at each charge that the defect held. A relaxation stops, often at its first step in the second functional, once it is predicted to gain under 4 meV more in the first or 8 meV in the second, and that gain is counted. One that runs out of steps may have up to 50 meV left. The size correction (after Kumagai and Oba) uses a static permittivity of 14.6.", "H₂ is taken as no richer than at 1000 K and 1 bar, and all else is at 0 K.", "Only its likeliest places were calculated, so a lower one may have been missed. Only the nearest neighbours are listed, so longer bonds may be left out.", "The remaining notes are on the crystal's structure and ground state.", "A real form can lie above another if it is made at high pressure or temperature. DFT can also misrank two forms, as r²SCAN puts rutile above anatase, and hcp Co above bcc."], "caution": "The crystal's structure or ground state is in some doubt; see the notes after the results.", "values": {"host_band_gap_eV": 1.06, "stable_charges": [1, -1], "transition_levels": [{"charges": "+1/-1", "above_valence_band_eV": 0.93, "below_conduction_band_eV": 0.12}], "formation_energy_with_fermi_level_at_valence_band_top_eV": {"+1": 0.51, "-1": 2.38}, "formation_energy_with_fermi_level_in_mid_gap_eV": 1.04, "growth_for_these_energies": {"favours_the_defect": "most", "chemical_potentials_from_elements_at_0_K_eV": {"H": -0.71}, "in_equilibrium_with": ["H₂ gas at 1000 K and 1 bar"]}}, "structure": {"origin_choice": 2, "cell": {"a": 11.412}, "sites": [["Y", "16c", 0, 0, 0], ["Zn", "8b", 0.375, 0.375, 0.375], ["Se", "32e", 0.2492, 0.2492, 0.2492]], "relaxed_in": "r²SCAN+rVV10", "starting_structure": "a calculated one from the Materials Project"}, "ground_state": {"method": "r²SCAN+rVV10", "program": "our DFT code", "energy_above_hull_meV_per_atom": 47, "magnetic_order": "none"}, "notes_on_the_results": {"notes": ["Aligned by the mean electrostatic potential, HSE06's valence-band top lies 0.28 eV below r²SCAN+rVV10's, and its conduction-band bottom 0.16 eV above r²SCAN+rVV10's, whose gap is 0.62 eV with the supercell's settings. Unless it is said below, a deep level stays put while those edges move, so its depth changes by that edge's shift.", "The level (+1/−1) takes more than one electron at once (negative U), and there the charge 0 lies 0.11 eV higher by a hydrogen-like estimate.", "At a charge of +1, it has 1 Se at 1.54 Å. At a charge of −1, it has 4 Y at 2.27 to 2.30 Å and 4 Se at 2.64 Å.", "The remaining notes are on the crystal's structure and ground state.", "Another structure of this formula, one built by analogy with a form of Y₂ZnS₄, in space group Pnma, lies 24 meV per atom below the crystal.", "At its size, the gap in r²SCAN+rVV10 is typically 20 to 40% too narrow, by our tests, and can be under half the real one."]}, "run_times": {"this_property": ["Our DFT code, r²SCAN single point, 2 runs (14 atoms): 7 s (3×3×3 k-mesh) and 12 s (5×5×5 k-mesh) on 4 vCPUs (AMD EPYC).", "Our DFT code, r²SCAN single point with band energies, 2 runs (14 atoms, 4×4×4 k-mesh): 11 s (bands at 2 k-points) and 21 s (bands at 32 k-points) on 4 vCPUs (AMD EPYC).", "Our DFT code, HSE06 single point (14 atoms, 4×4×4 k-mesh): 40 s on 16 vCPUs (Intel Xeon).", "Our DFT code, r²SCAN single point with band energies (14 atoms, 4×4×4 k-mesh, bands at 4 k-points): 13 s on 4 vCPUs (Intel Xeon).", "Our DFT code, r²SCAN DFPT Γ-point phonons, permittivity and Born charges with their ground state (14 atoms, 5×5×5 k-mesh, 7×7×7 k-mesh for the density and further k-points of its own for the field's response): 74 s on 16 vCPUs (AMD EPYC).", "pydefect, finite-size charge corrections, 10 runs: 2 to 3 s each on 4 vCPUs (Intel Xeon), summing to 22 s.", "Its runs, timed or not, include those on the perfect crystal, and any on an element, but not those behind its hull of competing phases."]}}